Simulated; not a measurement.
{"formula": "BaMn(PO4)ClF", "space_group": "P2_1/c", "property": "Bader charges", "method": {"name": "r²SCAN+U (U = 1.7 eV on Mn), with Bader's analysis of the density", "program": "our DFT code", "known_error": "In our tests on over 100 crystals, our DFT code's and VASP's mean charges of an element differed by 0.01 e in the median, and by about 0.3 e at most, in perchlorates, where our DFT code's match a calculation with all the electrons."}, "notes": ["A Bader charge is not an oxidation state: in a salt it's usually smaller, and in an alloy it also counts how the atoms share the space.", "Our own script averages the atoms' charges, and gives any maximum of the density on a bond between two like atoms of a non-metal or metalloid to those atoms.", "The remaining notes are on the crystal's structure and ground state.", "In our tests on oxides, the gap in r²SCAN with a U missed measured ones by 0.5 eV on average, and was about as often too wide as too narrow.", "r²SCAN+U can choose the wrong magnetic order, or give one to a crystal that really has none."], "values": {"mean_charges_e": {"Ba": 1.7, "Mn": 1.93, "P": 3.9, "O": -1.48, "Cl": -0.77, "F": -0.83}, "mean_basin_volumes_Å3": {"Ba": 24.1, "Mn": 8.2, "P": 2.7, "O": 14.0, "Cl": 28.8, "F": 14.1}}, "structure": {"cell": {"a": 7.305, "b": 8.597, "c": 8.937, "beta": 107.42}, "sites": [["Ba", "4e", 0.0423, 0.2301, 0.3847], ["Mn", "4e", 0.3878, 0.0013, 0.7256], ["P", "4e", 0.4486, 0.7485, 0.9884], ["O", "4e", 0.3153, 0.6544, 0.3555], ["O", "4e", 0.3181, 0.6534, 0.0606], ["O", "4e", 0.4113, 0.1507, 0.8871], ["O", "4e", 0.4171, 0.1454, 0.5717], ["Cl", "4e", 0.2321, 0.0332, 0.1724], ["F", "4e", 0.0936, 0.0697, 0.6555]], "relaxed_in": "r²SCAN+U (U = 1.7 eV on Mn)", "starting_structure": "a calculated one from the Materials Project"}, "ground_state": {"method": "r²SCAN+U", "program": "our DFT code", "energy_above_hull_meV_per_atom": 0, "magnetic_order": "antiferromagnetic"}, "run_times": {"this_property": ["Our DFT code, r²SCAN+U single point with Bader charges (36 atoms, 72 k-points, spin-polarised): 2.4 min on 16 vCPUs (AMD EPYC)."]}}